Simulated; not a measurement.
{"formula": "V12AuGa3", "space_group": "Pmmm", "property": "Mössbauer parameters", "of": {"nucleus": "197Au"}, "method": {"name": "r²SCAN", "program": "dft", "known_error": "Those of linear gold(I) were 11 to 38% too small, and those of square-planar gold(III) up to 1.9 mm/s off, most of all where the measured one is near zero. These runs use the DFT code's usual PAW data, as the ground state did."}, "notes": ["The hyperfine field rests on the calculated magnetic order, leaves out its orbital and dipolar parts, which can be as large, and isn't given as a value. It has hardly been tested at this nucleus, and may be several times off.", "Spin–orbit coupling is left out, which can move the gradients at and beside Au. In our tests it moved some heavy elements' by next to nothing, and Bi's in Bi₂Se₃ by over half.", "The gradients are those of the magnetic state, whose order, uneven filling of the orbitals or slight distortion can give a site a gradient or an asymmetry that the structure's symmetry forbids.", "Where the asymmetry is near 1, the signs and Vzz's axis say little.", "The line was fitted to shifts from −1.47 to +2.45 mm/s, so one outside that range may be further off.", "The remaining notes are on the crystal's structure and ground state.", "r²SCAN can give a metal moments that are too large, or that the real one lacks, and can choose the wrong order."], "caution": "The crystal's structure or ground state is in some doubt; see the notes after the results.", "values": {"sites": {"Au": {"isomer_shift_mm_per_s": null, "quadrupole_splitting_mm_per_s": 0.54, "Vzz_1e21_V_per_m2": 4.56, "asymmetry": 0.85, "Vzz_axis": "at 40° to its shortest bond (to V)", "contact_hyperfine_field_T": null}}}, "structure": {"cell": {"a": 4.821, "b": 4.816, "c": 9.654}, "sites": [["V", "2i", 0.248, 0, 0], ["V", "2j", 0.2502, 0, 0.5], ["V", "2r", 0, 0.5, 0.1248], ["V", "2r", 0, 0.5, 0.3733], ["V", "4v", 0.5, 0.2496, 0.2528], ["Au", "1f", 0.5, 0.5, 0], ["Ga", "1h", 0.5, 0.5, 0.5], ["Ga", "2q", 0, 0, 0.2505]], "relaxed_in": "r²SCAN", "starting_structure": "a calculated one from the Alexandria database"}, "ground_state": {"method": "r²SCAN", "program": "dft", "energy_above_hull_meV_per_atom": 20, "magnetic_order": "antiferromagnetic"}, "notes_on_the_results": {"notes": ["The parameters are for atoms at rest. Velocities are for the γ ray of 77.3 keV. The splitting has the sign of eQVzz, for the ground level's tabulated quadrupole moment Q of +547 mb (Stone, IAEA, INDC(NDS)-0833, 2021).", "At Au the isomer shift comes out as +6.36 mm/s.", "At Au the calculation gives a contact hyperfine field of zero.", "By Löwdin's projections in the DFT code, Au's d orbitals hold 9.41 electrons, and dxy + dx²−y² − (dxz + dyz)/2 − dz² is 0.00, with z along the axis of Vzz. These counts move charge from anions to cations, so they compare only between sites with like neighbours, and to about 0.03 electron. A positive imbalance makes Vzz more positive, but uneven p orbitals, which aren't counted, often outweigh it.", "The isomer shift is against a source in Pt, from the density at the nucleus by a straight line that is fitted to the measured shifts of 12 sites. It misses those by nearly a fifth of their range, so the shift isn't given as a value.", "The remaining notes are on the crystal's structure and ground state.", "In its magnetic order, a distortion shifts atoms by up to 0.08 Å, which is averaged out in the structure that is given."]}, "run_times": {"this_property": ["r²SCAN single point with electric field gradients (16 atoms, 858 k-points, spin-polarised): 14 min on 16 vCPUs (Intel Xeon).", "r²SCAN single point with electric field gradients on a coarser k-mesh as a check (16 atoms, 384 k-points, spin-polarised): 3.9 min on 16 vCPUs (Intel Xeon).", "r²SCAN single point (16 atoms, 432 k-points, spin-polarised): 13 min on 16 vCPUs (Intel Xeon).", "Together these used 8.3 vCPU-hours."]}}